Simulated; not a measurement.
{"material": "amorphous SiO₂/largely crystalline HfO₂ with an oxide layer of Al, at 3.6×10¹⁴ cations/cm²", "family": "thinner and thicker dipole layers between amorphous silica and largely crystalline hafnia", "design": {"dopant": "Al", "codopant": null, "share": 50, "cations": 4}, "added_cations_1e14_per_cm2": {"Al": 3.63}, "method": "Learned potentials made this structure. NEP89 quenched the two films, and PET-MAD relaxed them, and then, with every mass set to 25 u, melted the middle of the stack at 5000 K, held it at 3200 K for 4.5 ps, cooled it to 1400 K in 9 ps and then to 100 K, and relaxed it. r²SCAN at 500 eV (PAW, Γ point, dipole correction) then relaxed it for up to 12 steps, towards 0.12 eV/Å. Atoms tagged 0 stayed where the potentials put them, and those tagged 2 moved as one body. The undoped stacks' and crystalline oxides' values were calculated beforehand in the DFT code, with the same PAW files. A threshold shift is the vacuum step of a blank, which is the same stack with a layer of HfO₂, less this stack's. The blank's layer has as many cations as this one. What HSE06 adds to the blank is taken from a blank with eight. No cell was tested for whether bonds still join the silica to the hafnia.", "check_against_measurements": "At this dose the method failed its check. With La, Al and Y, mean shifts from the blank were 0.165 V off, where predicting no shift gives 0.166, though the three came out in the measured order. From the stack with no layer, which wasn't the check's zero, they were 0.05 V off. The measured values were interpolated or scaled from other doses, and the other elements and quantities are unchecked at this one. Measured with Al alone, in other stacks: +40 mV for each 10¹⁴/cm² (Suarez-Segovia et al., IEEE Electron Device Letters), and +0.12 V for 0.56 nm of its oxide (Zheng et al., IEEE Transactions on Electron Devices, 2022).", "limits": "There is no silicon channel, gate metal or fixed charge, and the layer was put at the interface by hand. The potentials have no explicit long-range electrostatics. PET-MAD's energies favour large dipoles more than r²SCAN's do, so it probably exaggerates differences between layers. The slab's free faces can set its gap. The melt's height is fixed by an assumed volume for each oxide, which the added thickness mostly repeats.", "note": "This is one small glass. Its step scatters from glass to glass by 0.6 to 1.2 V, depending on the layer, so only the mean of many is a prediction. A state's shares are as the DFT code divides it among the atoms, and another division would give other shares.", "zero_of_the_shifts": "The blank only adds HfO₂ to HfO₂, which should shift nothing, yet its vacuum step lies 0.21 ± 0.05 V from that of the stack with no layer, for an unknown cause. So the zero of these shifts is unsure by about that much, and those from the blank were mostly more negative than the measured ones.", "threshold_shift_of_all_cells_V": {"mean": 0.254, "standard_error": 0.081, "cells": 128, "mean_from_the_stack_with_no_layer": 0.468}, "r2SCAN": {"vacuum_step_hafnia_less_silica_eV": -1.117, "slab_gap_eV": 4.049, "highest_filled_state_shares": {"Si": 0.0, "O": 0.96, "Hf": 0.04, "Al": 0.0}, "lowest_empty_state_shares": {"Si": 0.01, "O": 0.5, "Hf": 0.48, "Al": 0.02}, "threshold_shift_V": 0.514, "largest_force_left_eV_per_angstrom": 0.076, "dopants": {"Al": {"effective_coordination_number": 3.97, "oxygen_bond_angstrom": 1.781, "share_of_its_oxygens_on_Si": 0.38, "share_of_its_oxygens_on_Hf": 0.69}}, "Si_O_Si_bridges": 43, "oxygens_on_one_Si": 10, "O_O_bonds": 0}, "structure_from_the_learned_potentials": {"cell_angstrom": [10.5, 10.5, 27.0], "elements": "Si Si O O O O O Si O O Si O O O Si O O O Si O O Si Si O O O O Si O O O O Si O Si O Si O Si O O O O O Si O Si Si Si O O Si Si O O O O O O Si O O O O O Si O Si Si O Si O O O O Hf O Hf Hf Hf O O O O O O Hf Hf Hf O O O Hf Hf Hf O O O O O Hf O O O O Hf Hf O O Hf O Hf O O O Hf Hf O O O Hf Hf O O Hf O Hf Hf O Hf O Hf O O O O O O O O O O O O Al O O O Al O O Al O Al", "tags": "0001110101000000110010010001101100011110110111111000000001011011000101102221221221121121121221121121222211112222121212121211112221221111111122221111111111", "positions_angstrom": [[7.484, 8.54, 5.973], [7.099, 0.85, 5.962], [1.597, 6.34, 5.631], [6.217, 0.335, 11.998], [5.883, 3.062, 11.316], [8.093, 9.22, 10.971], [4.735, 9.194, 8.64], [1.787, 9.478, 11.39], [6.748, 2.186, 5.095], [0.283, 10.042, 11.101], [2.865, 2.581, 6.098], [6.34, 3.605, 7.206], [8.898, 7.745, 6.02], [1.711, 3.65, 5.661], [1.023, 4.974, 6.272], [5.766, 0.5, 6.861], [3.627, 5.594, 11.743], [8.015, 4.53, 11.888], [5.43, 6.338, 5.736], [4.28, 2.982, 5.458], [8.571, 1.13, 10.827], [6.027, 9.98, 8.112], [9.657, 0.68, 7.792], [10.118, 3.076, 11.21], [5.428, 6.012, 7.352], [2.886, 7.628, 7.588], [1.308, 4.886, 7.874], [2.839, 5.241, 10.404], [1.686, 6.354, 10.116], [9.919, 5.189, 6.08], [6.602, 0.287, 9.37], [0.088, 5.346, 12.665], [6.574, 5.019, 7.988], [10.076, 2.051, 8.586], [5.82, 3.424, 5.665], [2.087, 3.744, 10.158], [7.278, 0.122, 10.825], [1.795, 1.444, 14.807], [4.28, 5.821, 13.254], [6.456, 7.503, 5.307], [8.018, 3.234, 9.591], [9.763, 5.314, 10.079], [7.07, 8.876, 7.521], [1.868, 8.185, 12.362], [6.983, 3.948, 10.604], [6.38, 5.059, 9.608], [9.73, 4.618, 11.537], [2.868, 0.718, 13.636], [9.587, 9.288, 10.314], [3.097, 2.569, 7.697], [2.08, 8.963, 5.501], [1.762, 10.338, 6.332], [2.645, 7.499, 5.983], [8.332, 1.097, 6.981], [2.472, 10.2, 7.776], [7.482, 9.965, 5.161], [10.321, 6.966, 8.031], [2.552, 9.025, 10.021], [4.007, 6.961, 5.294], [0.168, 6.548, 9.561], [4.06, 1.758, 13.461], [2.395, 1.121, 5.577], [9.481, 9.946, 8.826], [3.68, 4.991, 9.004], [0.201, 0.15, 6.661], [9.241, 6.435, 6.91], [7.943, 5.784, 7.601], [9.293, 2.335, 10.024], [3.154, 8.936, 8.509], [10.092, 7.782, 10.394], [2.522, 3.891, 8.564], [5.884, 4.93, 5.009], [5.576, 4.191, 19.975], [5.579, 7.692, 19.968], [8.104, 0.698, 20.169], [7.862, 6.09, 16.584], [8.101, 7.696, 20.166], [4.32, 0.691, 21.552], [5.562, 0.818, 17.778], [9.57, 4.194, 21.564], [2.85, 7.688, 20.159], [7.32, 9.239, 14.493], [4.187, 5.866, 17.991], [0.329, 0.704, 19.971], [3.673, 0.462, 16.809], [1.75, 2.574, 18.269], [4.321, 4.189, 21.558], [8.173, 2.774, 16.607], [2.459, 9.334, 16.031], [5.61, 2.443, 21.932], [3.962, 4.145, 16.258], [0.326, 4.192, 19.981], [9.57, 7.695, 21.553], [7.203, 4.242, 13.93], [0.412, 4.077, 17.844], [3.17, 2.437, 21.987], [0.514, 9.979, 16.117], [6.89, 2.514, 18.297], [0.362, 9.446, 21.915], [8.949, 7.696, 16.68], [1.738, 9.442, 20.448], [0.328, 7.69, 19.97], [2.854, 0.695, 20.162], [3.171, 9.439, 21.973], [9.016, 4.58, 17.397], [9.354, 8.952, 15.256], [5.37, 4.232, 17.8], [6.788, 2.116, 13.776], [8.42, 5.95, 21.985], [9.573, 0.696, 21.555], [5.581, 0.702, 19.973], [1.734, 2.442, 20.461], [1.489, 5.762, 18.174], [5.61, 9.443, 21.919], [4.382, 2.487, 18.046], [6.986, 5.944, 20.457], [2.881, 2.501, 16.641], [8.102, 4.195, 20.178], [3.248, 9.798, 14.339], [3.172, 5.944, 21.983], [5.276, 7.639, 17.917], [6.989, 9.446, 20.456], [2.362, 0.297, 12.163], [7.613, 6.212, 14.475], [1.148, 6.86, 13.555], [10.087, 2.172, 16.829], [4.319, 7.689, 21.547], [1.734, 5.939, 20.46], [8.423, 9.445, 21.984], [2.69, 5.868, 16.517], [0.36, 5.946, 21.932], [6.986, 2.446, 20.463], [1.581, 7.451, 15.543], [10.014, 7.942, 13.823], [6.887, 1.064, 16.205], [3.483, 8.106, 17.173], [6.735, 5.993, 18.292], [6.121, 7.336, 16.149], [9.145, 0.542, 14.73], [6.203, 9.458, 18.23], [8.422, 2.444, 21.991], [5.61, 5.943, 21.924], [0.362, 2.441, 21.934], [2.85, 4.191, 20.175], [7.355, 0.585, 14.524], [8.749, 3.461, 14.844], [2.955, 5.874, 14.226], [5.125, 7.202, 13.404], [5.537, 1.871, 12.55], [6.679, 4.253, 16.164], [5.27, 4.597, 13.582], [0.125, 1.136, 15.511], [1.501, 4.168, 16.162], [6.45, 7.639, 14.423]]}, "structure_after_r2SCAN": {"cell_angstrom": [10.5, 10.5, 27.0], "elements": "Si Si O O O O O Si O O Si O O O Si O O O Si O O Si Si O O O O Si O O O O Si O Si O Si O Si O O O O O Si O Si Si Si O O Si Si O O O O O O Si O O O O O Si O Si Si O Si O O O O Hf O Hf Hf Hf O O O O O O Hf Hf Hf O O O Hf Hf Hf O O O O O Hf O O O O Hf Hf O O Hf O Hf O O O Hf Hf O O O Hf Hf O O Hf O Hf Hf O Hf O Hf O O O O O O O O O O O O Al O O O Al O O Al O Al", "tags": "0001110101000000110010010001101100011110110111111000000001011011000101102221221221121121121221121121222211112222121212121211112221221111111122221111111111", "positions_angstrom": [[7.484, 8.54, 5.973], [7.099, 0.85, 5.962], [1.597, 6.34, 5.631], [6.244, 0.332, 12.014], [5.916, 3.043, 11.227], [8.103, 9.226, 10.968], [4.735, 9.194, 8.64], [1.801, 9.522, 11.354], [6.748, 2.186, 5.095], [0.283, 10.051, 11.088], [2.865, 2.581, 6.098], [6.34, 3.605, 7.206], [8.898, 7.745, 6.02], [1.711, 3.65, 5.661], [1.023, 4.974, 6.272], [5.766, 0.5, 6.861], [3.697, 5.679, 11.633], [8.051, 4.549, 11.818], [5.43, 6.338, 5.736], [4.28, 2.982, 5.458], [8.557, 1.149, 10.823], [6.027, 9.98, 8.112], [9.657, 0.68, 7.792], [10.135, 3.066, 11.195], [5.428, 6.012, 7.352], [2.886, 7.628, 7.588], [1.308, 4.886, 7.874], [2.869, 5.284, 10.342], [1.706, 6.392, 10.09], [9.919, 5.189, 6.08], [6.601, 0.284, 9.371], [0.136, 5.345, 12.617], [6.574, 5.019, 7.988], [10.076, 2.051, 8.586], [5.82, 3.424, 5.665], [2.118, 3.779, 10.153], [7.286, 0.121, 10.82], [1.828, 1.513, 14.66], [4.37, 5.91, 13.125], [6.456, 7.503, 5.307], [8.047, 3.253, 9.546], [9.812, 5.295, 10.04], [7.07, 8.876, 7.521], [1.924, 8.253, 12.339], [7.015, 3.961, 10.563], [6.389, 5.082, 9.6], [9.768, 4.615, 11.503], [2.899, 0.783, 13.527], [9.593, 9.281, 10.309], [3.097, 2.569, 7.697], [2.08, 8.963, 5.501], [1.762, 10.338, 6.332], [2.645, 7.499, 5.983], [8.332, 1.097, 6.981], [2.472, 10.2, 7.776], [7.482, 9.965, 5.161], [10.321, 6.966, 8.031], [2.545, 9.032, 10.001], [4.007, 6.961, 5.294], [0.184, 6.556, 9.552], [4.096, 1.815, 13.386], [2.395, 1.121, 5.577], [9.479, 9.943, 8.822], [3.682, 5.005, 8.933], [0.201, 0.15, 6.661], [9.241, 6.435, 6.91], [7.943, 5.784, 7.601], [9.296, 2.338, 10.015], [3.154, 8.936, 8.509], [10.09, 7.774, 10.394], [2.523, 3.891, 8.553], [5.884, 4.93, 5.009], [5.634, 4.249, 19.794], [5.637, 7.75, 19.787], [8.162, 0.756, 19.988], [7.958, 6.141, 16.426], [8.159, 7.754, 19.985], [4.378, 0.749, 21.371], [5.626, 0.866, 17.611], [9.628, 4.252, 21.383], [2.908, 7.746, 19.978], [7.421, 9.269, 14.361], [4.269, 5.926, 17.855], [0.387, 0.762, 19.79], [3.724, 0.493, 16.669], [1.823, 2.639, 18.088], [4.379, 4.247, 21.376], [8.253, 2.803, 16.45], [2.519, 9.391, 15.902], [5.668, 2.501, 21.751], [4.036, 4.222, 16.106], [0.384, 4.25, 19.8], [9.628, 7.753, 21.372], [7.241, 4.273, 13.85], [0.487, 4.141, 17.668], [3.228, 2.495, 21.806], [0.577, 10.044, 15.965], [6.949, 2.567, 18.124], [0.42, 9.504, 21.734], [9.042, 7.736, 16.546], [1.796, 9.5, 20.267], [0.386, 7.748, 19.789], [2.912, 0.752, 19.98], [3.229, 9.497, 21.792], [9.084, 4.619, 17.227], [9.434, 9.002, 15.128], [5.44, 4.288, 17.634], [6.83, 2.161, 13.693], [8.478, 6.008, 21.804], [9.631, 0.753, 21.374], [5.639, 0.76, 19.792], [1.792, 2.5, 20.28], [1.558, 5.822, 18.022], [5.668, 9.5, 21.738], [4.451, 2.539, 17.852], [7.044, 6.002, 20.276], [2.953, 2.574, 16.467], [8.159, 4.253, 19.997], [3.29, 9.859, 14.21], [3.23, 6.002, 21.802], [5.367, 7.686, 17.735], [7.047, 9.504, 20.275], [2.386, 0.377, 12.053], [7.72, 6.242, 14.328], [1.193, 6.888, 13.471], [10.156, 2.212, 16.688], [4.377, 7.747, 21.366], [1.792, 5.997, 20.279], [8.481, 9.503, 21.803], [2.775, 5.954, 16.39], [0.418, 6.004, 21.75], [7.044, 2.503, 20.282], [1.608, 7.509, 15.425], [10.068, 7.984, 13.688], [6.964, 1.079, 16.055], [3.582, 8.122, 16.954], [6.813, 6.05, 18.117], [6.214, 7.366, 15.97], [9.212, 0.595, 14.567], [6.276, 9.508, 18.056], [8.48, 2.502, 21.81], [5.668, 6.001, 21.743], [0.42, 2.499, 21.753], [2.908, 4.248, 19.994], [7.426, 0.606, 14.373], [8.834, 3.486, 14.689], [3.066, 5.992, 14.116], [5.249, 7.269, 13.221], [5.576, 1.904, 12.491], [6.755, 4.29, 15.998], [5.326, 4.656, 13.43], [0.174, 1.191, 15.359], [1.572, 4.248, 15.992], [6.572, 7.672, 14.253]]}, "run_times": ["melt and quench of 2 cells with the learned potential PET-MAD, 64 runs (154 atoms): 1,910 to 7,190 s each on 4 vCPUs (AMD EPYC, Intel Xeon).", "r²SCAN relaxation, 128 runs (154 atoms): 103 to 840 s each on 16 vCPUs (AMD EPYC, Intel Xeon).", "HSE06 single point, 4 runs (154 atoms): 361 to 595 s each on 16 vCPUs (AMD EPYC)."]}